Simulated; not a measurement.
{"formula": "NaCHN4·H2O", "space_group": "Pmma", "property": "electronic permittivity and Born charges", "method": {"name": "HSE06 perturbation theory, with the ions held, on the structure from r²SCAN+rVV10", "program": "dft", "known_error": "In our tests of HSE06 on 19 crystals without moments, the electronic permittivity was typically 2% from the measured one, and at worst 35% too low, but no tested crystal was molecular or hydrogen-bonded."}, "notes": ["The indices and the reflectance, at normal incidence, hold well below the gap and above the vibrations, and the polarisability is by Clausius and Mossotti's relation. A single permittivity is a mean over directions, and the single index and the reflectance follow from the mean electronic permittivity. The principal indices are listed lowest first, and the birefringence is their spread.", "Tensors have x along a and y in the plane of a and b, and a Born tensor is that of the atom at its site's listed position, with a row for each direction of the field. An element's sites are numbered in the structure's order.", "The structure's stability wasn't tested in HSE06.", "The remaining notes are on the crystal's structure and ground state.", "The gap in r²SCAN+rVV10 is typically 20 to 30% too narrow, by our tests."], "values": {"electronic_permittivity": 2.33, "refractive_index": 1.53, "principal_refractive_indices": [1.395, 1.575, 1.6], "birefringence": 0.205, "reflectance_below_the_gap": 0.043, "electronic_polarisability_Å3_per_formula_unit": 7.35, "electronic_permittivity_tensor": [[1.95, 0, 0], [0, 2.48, 0], [0, 0, 2.56]], "born_charges_e": [{"site": "Na", "mean": 1.13, "tensor": [[1.06, 0, 0], [0, 1.33, 0], [0.02, 0, 0.99]]}, {"site": "C", "mean": 0.22, "tensor": [[0.11, 0, 0], [0, 0.31, 0], [0, 0, 0.23]]}, {"site": "O", "mean": -1.19, "tensor": [[-0.87, 0, 0], [0, -1.62, 0], [0, 0, -1.08]]}, {"site": "N1", "mean": -0.58, "tensor": [[-0.42, 0, 0], [0, -0.74, -0.31], [0, -0.11, -0.57]]}, {"site": "N2", "mean": -0.23, "tensor": [[-0.18, 0, 0], [0, -0.33, 0.4], [0, 0.56, -0.19]]}, {"site": "H1", "mean": 0.18, "tensor": [[0.21, 0, 0], [0, 0.11, 0], [0, 0, 0.23]]}, {"site": "H2", "mean": 0.64, "tensor": [[0.35, 0, 0], [0, 1.0, -0.41], [0, -0.45, 0.57]]}]}, "structure": {"cell": {"a": 6.236, "b": 5.798, "c": 5.548}, "sites": [["Na", "2a", 0, 0, 0], ["C", "2f", 0.25, 0.5, 0.006], ["O", "2e", 0.25, 0, 0.6819], ["N", "4k", 0.25, 0.31, 0.1411], ["N", "4k", 0.25, 0.3877, 0.3692], ["H", "2f", 0.25, 0.5, 0.8111], ["H", "4k", 0.25, 0.1356, 0.5757]], "relaxed_in": "r²SCAN+rVV10", "starting_structure": "a measured one from the Crystallography Open Database"}, "ground_state": {"method": "r²SCAN+rVV10", "program": "dft", "energy_above_hull_meV_per_atom": 197, "magnetic_order": "none"}, "notes_on_the_results": {"notes": ["Light that passes straight through the layers has indices of 1.395 and 1.575, which differ by 0.180.", "The remaining notes are on the crystal's structure and ground state.", "Its volume ends 6% smaller than in the measured structure from which it began. The calculation leaves out thermal and zero-point expansion."]}, "run_times": {"this_property": ["HSE06 single point (20 atoms, 3×3×3 k-mesh): 15 s on 16 vCPUs (Intel Xeon).", "HSE06 DFPT permittivity and Born charges with their ground state (20 atoms, 3×3×3 k-mesh, further k-points of its own for the field's response): 44 s on 16 vCPUs (Intel Xeon).", "Together these used 16 vCPU-minutes."]}}